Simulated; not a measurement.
{"formula": "Ti8C5", "space_group": "R-3m", "property": "magnetic ground state among collinear orders", "method": {"name": "r²SCAN", "program": "dft", "known_error": "On metals with no moment on V to Ni or in an f shell in our tests, it told rightly whether a magnet has a net moment or is an antiferromagnet in 4 of 7, gave moments to 7 of 18 that have no magnetic order, and made weak magnets' moments several times too large. Its competing phases and elements may have used any of our builds. Put on one zero, their energies agreed within 0.13 meV per atom in nine of ten, but about one magnetic run in fifty ended in another state."}, "notes": ["The moments are spins alone, and a site's is that within a sphere whose radius is about 0.4 of its atom's shortest bond.", "A label such as Ti1 counts that element's sites, in the structure's order.", "A crystal with this formula and space group has been made, but this one began from another, predicted structure, and needn't have the same arrangement of atoms."], "caution": "Some of these results are doubtful; see the notes after them.", "structure": {"cell": {"a": 3.084, "c": 58.222}, "sites": [["Ti", "6c", 0, 0, 0.0616], ["Ti", "6c", 0, 0, 0.1886], ["Ti", "6c", 0, 0, 0.3129], ["Ti", "6c", 0, 0, 0.4392], ["C", "3a", 0, 0, 0], ["C", "6c", 0, 0, 0.1253], ["C", "6c", 0, 0, 0.377]], "relaxed_in": "r²SCAN", "starting_structure": "a calculated one from the Materials Project"}, "values": {"magnetic_order": "antiferromagnetic", "kind_of_order_is_decided_in_this_method": true, "net_moment_μB_per_formula_unit": 0.0, "site_moments_μB": {"Ti1": [0.14, -0.14], "Ti2": [0.03, -0.03], "Ti3": [0.02, -0.02], "Ti4": [0.01, -0.01], "C3": [0.02, -0.02]}, "list_of_orders": [{"order": "the ground state's order (spins opposed in all of the Ti1–Ti1 pairs at 7.18 Å and none at 12.36 Å)", "energy_meV_per_magnetic_atom": -2.3}, {"order": "spins opposed in all of the Ti1–Ti1 pairs at 7.18 Å and all at 12.36 Å", "energy_meV_per_magnetic_atom": -0.7}, {"order": "parallel spins", "energy_meV_per_magnetic_atom": 0}, {"order": "spins opposed in none of the Ti1–Ti1 pairs at 7.18 Å and all at 12.36 Å", "energy_meV_per_magnetic_atom": 0.7}]}, "ground_state": {"method": "r²SCAN", "program": "dft", "energy_above_hull_meV_per_atom": 53}, "notes_on_the_results": {"notes": ["By their coarse meshes of k-points, the list's energies can be several meV off.", "Another structure of this formula, one from the Materials Project in space group R-3m too but with its atoms arranged differently, lies 32 meV per atom below the crystal.", "Spins are parallel out to 6.17 Å, and opposed in all of the Ti1–Ti1 pairs at 7.18 Å and in all at 7.81 Å. Each spin is spread over several atoms or lies between them. The spin density's absolute value adds up to 0.95 μB per formula unit, and the moments within atomic spheres, without their signs, to 0.44. The state that counts as parallel spins has a net moment of 0.39 μB per formula unit, though part of that state's own spin density is opposed, so that its absolute value adds up to 0.52. DFT often gives a metal weak moments that the real one lacks, so this one's may not be real.", "This is the lowest state found from nine collinear starts. The list's distances and energies, per magnetic atom, are from rougher runs with fewer k-points, on the structure relaxed from parallel spins. With the full k-points, and relaxed only where that promised a gain, this state lies 3.8 meV per magnetic atom below parallel spins. Relaxing this order promised next to no gain, so its structure is the one to which the parallel start relaxed. Most of the moment lies outside the spheres of the atoms that count as magnetic, so these energies aren't couplings between those atoms' spins. The list leaves out the starts that lost their opposed spins, or that were compared only on other k-points. On the structure relaxed from parallel spins, this order lies 3.8 meV per magnetic atom below them with the full k-points, and 3.9 below them with a finer mesh. The atoms that count as magnetic here are 1/4 of the Ti."]}}